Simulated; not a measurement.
{"formula": "SrGe2B2O8", "space_group": "Pnma", "property": "surface energy and band edges", "of": {"face": "(0 0 1)", "termination": "Ge2O2, with O at 0.15 Å beneath it as cut"}, "method": {"name": "r²SCAN on a slab, with HSE06 for the band edges that are marked so", "program": "dft", "known_error": "In our tests on ten faces, ionisation energies were on average 0.4 eV off in HSE06 and 0.8 in r²SCAN, and up to 1.1 and 1.7 too low (MgO), and seven faces' affinities 0.3 and 0.4 eV off on average, and up to 0.9 and 1.2; the surface energy is untested."}, "notes": ["The band edges are the crystal's own, and leave out the face's states in the gap.", "The cut breaks 6.0 Ge–O (1.75 Å) and 6.0 Sr–O (2.61 Å) bonds per nm², for the two new faces together.", "The slab is bare and stoichiometric. A learned potential (PET-OMat) chose its cut and starting positions, from which r²SCAN relaxed it, with its middle held. A reconstruction may have been missed.", "The remaining notes are on the crystal's structure and ground state.", "The gap in r²SCAN is typically 20 to 30% too narrow, by our tests."], "caution": "Some of these results are doubtful; see the notes after them.", "values": {"surface_energy_J_per_m2": 0.79, "ionisation_energy_eV": 7.86, "electron_affinity_eV": 3.17, "ionisation_energy_hse06_eV": 8.73, "electron_affinity_hse06_eV": 2.79, "gap_at_face_eV": 4.04, "filled_surface_states_above_valence_top_eV": 0.65, "tensile_surface_stress_averaged_over_directions_N_per_m": 1.0, "outer_atoms_move_out_from_slab_middle_A": {"O": 0.41, "Ge": -0.83}}, "structure": {"cell": {"a": 8.271, "b": 8.116, "c": 9.175}, "sites": [["Sr", "4c", 0.1117, 0.25, 0.0702], ["Ge", "8d", 0.052, 0.0528, 0.6898], ["B", "8d", 0.2408, 0.0859, 0.4183], ["O", "4c", 0.3075, 0.25, 0.4357], ["O", "4c", 0.4697, 0.25, 0.8288], ["O", "8d", 0.108, 0.0862, 0.3145], ["O", "8d", 0.1246, 0.0267, 0.8674], ["O", "8d", 0.1951, 0.0038, 0.558]], "relaxed_in": "r²SCAN", "starting_structure": "a measured one from the Crystallography Open Database", "slab": {"atoms": 156, "thickness_A": 27.5, "surface_cell": {"a": 8.12, "b": 8.27, "gamma": 90.0}}}, "ground_state": {"method": "r²SCAN", "program": "dft", "energy_above_hull_meV_per_atom": 6, "magnetic_order": "none"}, "notes_on_the_results": {"notes": ["Relaxing moves O atoms by up to 1.9 Å, so the values are of a face that has rearranged, and may no longer end as it was cut.", "Another cut of this face gives 0.8 J/m²."]}, "run_times": {"this_property": ["The learned potential PET-OMat, first guess at the structure, which DFT may not use (52 atoms): 10 s on 4 vCPUs (Intel Xeon).", "The learned potential PET-OMat, screening and relaxations of candidate slabs, 4 runs: from 4.0 min (at most 128 atoms, 1 face) to 25 min (at most 200 atoms, 6 faces) on 16 vCPUs (AMD EPYC), summing to 45 min.", "r²SCAN relaxation in a fixed cell, 8 runs (4 k-points, cell with vacuum): from 36 s (156 atoms, 7 steps) to 2.2 min (104 atoms, 11 steps) on 16 vCPUs, summing to 10 min.", "r²SCAN single point, 14 runs: from 10 s (104 atoms, 2 k-points, cell with vacuum) to 70 s (104 atoms, 9 k-points, cell with vacuum) on 16 vCPUs, summing to 8.1 min.", "r²SCAN single point (52 atoms, 24 k-points): 27 s on 4 vCPUs (Intel Xeon).", "r²SCAN single point with band energies, 5 runs: from 26 s (52 atoms, 3×3×3 k-mesh, bands at 1 k-point) to 4.9 min (156 atoms, 9 k-points, bands at 16 k-points, cell with vacuum) on 16 vCPUs (Intel Xeon), summing to 16 min.", "r²SCAN single point with band energies (52 atoms, 8 k-points, bands at 1 k-point): 23 s on 4 vCPUs (Intel Xeon).", "HSE06 single point, 5 runs: from 35 s (52 atoms, 8 k-points) to 4.2 min (104 atoms, 4 k-points, cell with vacuum) on 16 vCPUs, summing to 12 min.", "Together these used 24 vCPU-hours.", "These runs were for 4 cuts of its faces together."]}}